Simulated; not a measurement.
{"formula": "NiPd4Au3", "space_group": "I4/mmm", "property": "magnetocrystalline anisotropy and orbital moments", "method": {"name": "r²SCAN with spin–orbit coupling, in the projected form, by second variation, summed by tetrahedra", "program": "dft", "known_error": "On 20 ferromagnetic metals in our tests, given their measured structures and orders, it had the measured easy direction for 16 and the anisotropy constant within a factor of two for 10, but another order can reverse its sign. r²SCAN has no unique form for spins that can tilt. On 60 random magnets with small cells, in the DFT code but with smearing, older PAW data and coarser k-meshes, the spin–orbit part in its multicollinear form, which we trust less, differed from the projected form's by a median of 21%, and had the other sign for 6. In the projected form, second variation came within 10% of self-consistent runs for 56 of the 58 of those that had both."}, "notes": ["These values belong to the calculated collinear order, which may well not be the real one, and another order would have others.", "The anisotropy is for 0 K, and includes the dipolar energy. We haven't tested the orbital moments against measurements.", "An element's sites are numbered as they come in the structure.", "The remaining notes are on the crystal's structure and ground state.", "r²SCAN can give a metal moments that are too large, or that the real one lacks, and can choose the wrong order."], "caution": "Some of these results are doubtful; see the notes after them.", "structure": {"cell": {"a": 3.987, "c": 15.585}, "sites": [["Ni", "2a", 0, 0, 0], ["Pd", "8g", 0, 0.5, 0.1195], ["Au", "2b", 0, 0, 0.5], ["Au", "4e", 0, 0, 0.2505]], "relaxed_in": "r²SCAN", "starting_structure": "a calculated one from the Alexandria database"}, "values": {"anisotropy_constant_MJ_per_m3": 0.018, "anisotropy_energy_meV_per_magnetic_atom": 0.014, "easy_axis": "[0 1 0.14]", "hard_axis": "[0 1 −0.46]", "direction_is_clear_of_the_k_point_error": false, "spin_magnetisation_T": 0.16, "orbital_moments_μB": {"spins along [0 1 0.14]": {"Ni": 0.08, "Pd": 0.01, "Au1": 0.015}, "spins along a": {"Ni": 0.078, "Pd": 0.013, "Au1": 0.016}}}, "ground_state": {"method": "r²SCAN", "program": "dft", "energy_above_hull_meV_per_atom": 38, "magnetic_order": "ferromagnetic", "kind_of_order_is_decided_in_this_method": false}, "notes_on_the_results": {"notes": ["Spin–orbit coupling is added to the collinear state by second variation. In r²SCAN the spin moments within atomic spheres are Ni 1.26, Pd 0.13, Au1 0.03 μB.", "The easiest direction comes out as [0 1 0.14]. Spins along a cost 0.0136 meV per magnetic atom more, and along [0 1 −0.46], the hardest, 0.3857. The barrier between the first two is K = 0.018 MJ/m³, to within about 0.025 from the k-points and how they are summed. K is too near its error, so which direction is easier isn't settled. The order has less symmetry than the crystal, and these directions are for one of its domains.", "In meV per magnetic atom, the energy along a less that along [0 1 0.14] is made of +0.0171 from spin–orbit coupling in second variation with smearing, −0.0029 from removing the smearing and −0.0007 from the dipolar fields between the atoms (without a sample's shape). Half the change in each element's spin–orbit energy is Ni +0.0203, Pd −0.0461, Au +0.0201. That splits what two elements cause together equally between them, and would add up to the first part if second order were exact. Here the shares add up to −0.0058, which is far from it, so they are at best a rough guide to which element causes the anisotropy.", "Orbital moments are means over a site's atoms, projected on orthogonalised (Löwdin) atomic orbitals, in second variation, and positive where parallel to the atom's spin.", "The anisotropy field 2|K|/M would be 0.269 T and the hardness 0.90, but no field, magnetic hardness or energy product is given as a value, since K's sign isn't settled.", "The elements' parts nearly cancel, so second variation may be far off a self-consistent result.", "The dipolar part is summed over the spin density of the run without spin–orbit coupling. It leaves out each atom's field on itself, taking an atom to be all the points that lie nearest to it. With touching spheres as the atoms, it would be −0.0006 meV per magnetic atom, in place of −0.0007.", "In its projected form, r²SCAN sees the spin density only along the direction that is being tested, so a tilt of the spins away from that direction has no exchange field.", "The finest k-mesh has 1,600 points. The directions' energies are summed on it by tetrahedra, which have no smearing but converge more slowly with the k-mesh. The density, the spin and orbital moments and the elements' shares have a Gaussian smearing of 0.1 eV. The PAW data and the cutoff, of 528 eV, are the defaults of the DFT code.", "The remaining notes are on the crystal's structure and ground state.", "The magnetic order is undecided, since an order that lay near or below parallel spins in rougher runs has no final run on this structure.", "A distortion to a lower symmetry strains the crystal by up to 0.3% and shifts atoms by up to 0.02 Å, which is averaged out in the structure that is given."]}, "run_times": {"this_property": ["r²SCAN single point (16 atoms, 200 k-points, spin-polarised): 1.9 min on 16 vCPUs (Intel Xeon).", "NumPy and SciPy, dipolar sum over the spin density: 3 s on 16 vCPUs (Intel Xeon).", "r²SCAN single point with force-theorem magnetic anisotropy, continued from the converged state (16 atoms, 200 k-points, 1,600-point k-mesh for the non-self-consistent bands, spin-polarised): 7.7 min on 16 vCPUs (Intel Xeon).", "Together these used 2.6 vCPU-hours."]}}